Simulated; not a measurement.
{"material": "amorphous Al₀.₈Ti₀.₂O₁.₆ on GaN", "family": "amorphous insulators on GaN and silicon carbide", "design": {"channel": "GaN", "host": "Al", "guest": "Ti", "share": 0.2, "nitrogen": 0}, "what": "one periodic stack of amorphous Al₀.₈Ti₀.₂O₁.₆ and GaN(0001), with two interfaces", "formula": "Al40Ga120Ti10H18N120O89", "method": "Quenched from the melt with the learned potential PET-MAD, and partly relaxed in r²SCAN with the channel's inner planes held. The barriers use this stack's line-up, HSE06 edges for the channel, and dielectric-dependent PBE0 edges for the vibrating glass. The channel is two mirrored halves, whose backs are capped with hydrogen and face each other across a gap.", "check_against_measurements": {"summary": "Barriers for holes were compared with 18 photoemission values from three groups, mostly of simple oxides on GaN. A change of insulator within one group's values was 0.63 eV off, against 1.03 eV for predicting no change, but among the metal oxides alone it was hardly better than predicting no change. Barriers for electrons failed the same check (1.6 eV off, no better than no change), and oxynitrides, the interface's own dipole and the other properties are unchecked.", "properties": {"barrier for holes": {"bar": "missed, with an error in a change of 0.63 eV, where 0.5 was allowed and predicting no change gives 1.03", "least_change_taken_as_resolved": "0.65 eV"}}, "failed": {"barrier for electrons": "an error in a change of 1.63 eV, against a bar of 0.50 and 1.60 for predicting no change"}}, "known_limit": "Against 12 measured cases on GaN and SiC, ten of this method's conduction edges were within about 0.8 eV, as often high as low. MgO's was about 3 eV too low, and that of an oxide of Al and Ti 1.5 eV too high. So a change in the barrier for electrons between insulators was no better than predicting none.", "caveats": ["By our own rule, a cell is partly crystallised if its cations' strongest Bragg peak is over half a perfect crystal's. Glassy ones have 0.15 to 0.4 of it, and some lie between.", "The hybrid's gaps of these glasses can miss those of real films by about 2 eV either way. Silica's is 9.9 eV against a measured 8.9 (Afanas'ev and Stesmans, 2000), and MgO's barriers on GaN are 2.3 eV for holes and 0.1 for electrons, against a measured 1.2 and 2.8 (Supardan and colleagues, 2019)."], "why_null": "On GaN, this method put the conduction edge about 3 eV too low for MgO, and 1.5 eV too high for an oxide of Al and Ti, so it gives no barrier for electrons for insulators like those.", "against_photoemission": "This very pair wasn't compared. In the check's Al₀.₆₄Ti₀.₃₆O₁.₆₈ on GaN, the insulator's conduction edge over the channel's valence edge is 1.55 eV above one group's measured value, and the barrier for holes is 0.66 eV above one group's measured value. This design may miss by another amount.", "quench_ps": 13.8, "partly_crystallised": false, "strongest_bragg_peak_of_the_cations": 0.23, "barriers_ev": {"electrons": null, "holes": 1.599}, "r2scan_gap_at_one_k_point_ev": 2.208, "largest_force_left_ev_angstrom": 0.086, "structure_from_learned_potential": {"lattice_angstrom": [[9.567, 5.524, 0.0], [-9.567, 5.524, 0.0], [0.0, 0.0, 45.824]], "sites_fractional": [["Ga", 0.0, 0.51, 0.6138], ["Ga", 0.1678, 0.8405, 0.6121], ["Ga", 0.994, 0.0073, 0.6114], ["Ga", 0.1664, 0.3371, 0.6104], ["Ga", 0.3253, 0.6701, 0.6119], ["Ga", 0.3329, 0.1739, 0.6107], ["Ga", 0.4993, 0.5105, 0.612], ["Ga", 0.6666, 0.8392, 0.6101], ["Ga", 0.4974, 0.0088, 0.6137], ["Ga", 0.67, 0.3398, 0.6124], ["Ga", 0.8267, 0.6689, 0.6123], ["Ga", 0.8279, 0.1671, 0.6126], ["N", 0.1624, 0.673, 0.5975], ["N", 0.3326, 0.0061, 0.5978], ["N", 0.1646, 0.1697, 0.597], ["N", 0.3309, 0.5061, 0.5972], ["N", 0.4953, 0.8391, 0.6001], ["N", 0.5022, 0.3418, 0.5997], ["N", 0.6645, 0.6712, 0.5967], ["N", 0.8315, 0.007, 0.5962], ["N", 0.6636, 0.1706, 0.5981], ["N", 0.8338, 0.5052, 0.5979], ["N", 0.9976, 0.8386, 0.6003], ["N", 0.9967, 0.3387, 0.6005], ["Ga", 0.1657, 0.667, 0.5554], ["Ga", 0.3336, 0.0004, 0.5555], ["Ga", 0.1663, 0.1667, 0.555], ["Ga", 0.3335, 0.501, 0.5552], ["Ga", 0.4991, 0.8342, 0.5563], ["Ga", 0.501, 0.3349, 0.556], ["Ga", 0.6666, 0.6668, 0.555], ["Ga", 0.8334, 0.0012, 0.5547], ["Ga", 0.6662, 0.1668, 0.5558], ["Ga", 0.8337, 0.5006, 0.5558], ["Ga", 0.9996, 0.8338, 0.5563], ["Ga", 0.999, 0.3341, 0.5564], ["N", 0.0, 0.5, 0.5416], ["N", 0.1667, 0.8333, 0.5416], ["N", 0.0, 0.0, 0.5416], ["N", 0.1667, 0.3333, 0.5416], ["N", 0.3333, 0.6667, 0.5416], ["N", 0.3333, 0.1667, 0.5416], ["N", 0.5, 0.5, 0.5416], ["N", 0.6667, 0.8333, 0.5416], ["N", 0.5, 0.0, 0.5416], ["N", 0.6667, 0.3333, 0.5416], ["N", 0.8333, 0.6667, 0.5416], ["N", 0.8333, 0.1667, 0.5416], ["Ga", 0.0, 0.5, 0.4989], ["Ga", 0.1667, 0.8333, 0.4989], ["Ga", 0.0, 0.0, 0.4989], ["Ga", 0.1667, 0.3333, 0.4989], ["Ga", 0.3333, 0.6667, 0.4989], ["Ga", 0.3333, 0.1667, 0.4989], ["Ga", 0.5, 0.5, 0.4989], ["Ga", 0.6667, 0.8333, 0.4989], ["Ga", 0.5, 0.0, 0.4989], ["Ga", 0.6667, 0.3333, 0.4989], ["Ga", 0.8333, 0.6667, 0.4989], ["Ga", 0.8333, 0.1667, 0.4989], ["N", 0.1667, 0.6667, 0.485], ["N", 0.3333, 1.0, 0.485], ["N", 0.1667, 0.1667, 0.485], ["N", 0.3333, 0.5, 0.485], ["N", 0.5, 0.8333, 0.485], ["N", 0.5, 0.3333, 0.485], ["N", 0.6667, 0.6667, 0.485], ["N", 0.8333, 1.0, 0.485], ["N", 0.6667, 0.1667, 0.485], ["N", 0.8333, 0.5, 0.485], ["N", 0.0, 0.8333, 0.485], ["N", 1.0, 0.3333, 0.485], ["Ga", 0.1667, 0.6667, 0.4423], ["Ga", 0.3333, 1.0, 0.4423], ["Ga", 0.1667, 0.1667, 0.4423], ["Ga", 0.3333, 0.5, 0.4423], ["Ga", 0.5, 0.8333, 0.4423], ["Ga", 0.5, 0.3333, 0.4423], ["Ga", 0.6667, 0.6667, 0.4423], ["Ga", 0.8333, 1.0, 0.4423], ["Ga", 0.6667, 0.1667, 0.4423], ["Ga", 0.8333, 0.5, 0.4423], ["Ga", 0.0, 0.8333, 0.4423], ["Ga", 1.0, 0.3333, 0.4423], ["N", 0.0, 0.5, 0.4283], ["N", 0.1667, 0.8333, 0.4283], ["N", 0.0, 0.0, 0.4283], ["N", 0.1667, 0.3333, 0.4283], ["N", 0.3333, 0.6667, 0.4283], ["N", 0.3333, 0.1667, 0.4283], ["N", 0.5, 0.5, 0.4283], ["N", 0.6667, 0.8333, 0.4283], ["N", 0.5, 0.0, 0.4283], ["N", 0.6667, 0.3333, 0.4283], ["N", 0.8333, 0.6667, 0.4283], ["N", 0.8333, 0.1667, 0.4283], ["Ga", 0.0, 0.5, 0.3856], ["Ga", 0.1667, 0.8333, 0.3856], ["Ga", 0.0, 0.0, 0.3856], ["Ga", 0.1667, 0.3333, 0.3856], ["Ga", 0.3333, 0.6667, 0.3856], ["Ga", 0.3333, 0.1667, 0.3856], ["Ga", 0.5, 0.5, 0.3856], ["Ga", 0.6667, 0.8333, 0.3856], ["Ga", 0.5, 0.0, 0.3856], ["Ga", 0.6667, 0.3333, 0.3856], ["Ga", 0.8333, 0.6667, 0.3856], ["Ga", 0.8333, 0.1667, 0.3856], ["N", 0.1667, 0.6667, 0.3716], ["N", 0.3333, 1.0, 0.3716], ["N", 0.1667, 0.1667, 0.3716], ["N", 0.3333, 0.5, 0.3716], ["N", 0.5, 0.8333, 0.3716], ["N", 0.5, 0.3333, 0.3716], ["N", 0.6667, 0.6667, 0.3716], ["N", 0.8333, 1.0, 0.3716], ["N", 0.6667, 0.1667, 0.3716], ["N", 0.8333, 0.5, 0.3716], ["N", 0.0, 0.8333, 0.3716], ["N", 1.0, 0.3333, 0.3716], ["H", 0.3333, 1.0, 0.3494], ["H", 0.1667, 0.1667, 0.3494], ["H", 0.3333, 0.5, 0.3494], ["H", 0.5, 0.8333, 0.3494], ["H", 0.6667, 0.6667, 0.3494], ["H", 0.6667, 0.1667, 0.3494], ["H", 0.8333, 0.5, 0.3494], ["H", 0.0, 0.8333, 0.3494], ["H", 1.0, 0.3333, 0.3494], ["Ga", 0.0049, 0.4993, 0.0026], ["Ga", 0.1706, 0.8254, 0.9998], ["Ga", 0.0047, 0.9956, 0.9994], ["Ga", 0.1694, 0.331, 0.9995], ["Ga", 0.3368, 0.6597, 0.0006], ["Ga", 0.3363, 0.1617, 0.0012], ["Ga", 0.5001, 0.4926, 0.0001], ["Ga", 0.6633, 0.8245, 0.9977], ["Ga", 0.5075, 0.0001, 0.0004], ["Ga", 0.6686, 0.3281, 0.0001], ["Ga", 0.8369, 0.6652, 0.9973], ["Ga", 0.8354, 0.1672, 0.0019], ["N", 0.1724, 0.6644, 0.0153], ["N", 0.3354, 0.9942, 0.0139], ["N", 0.1692, 0.1638, 0.0134], ["N", 0.3338, 0.4935, 0.0147], ["N", 0.5018, 0.8305, 0.0136], ["N", 0.5025, 0.327, 0.0151], ["N", 0.6689, 0.6627, 0.013], ["N", 0.8338, 0.9948, 0.0116], ["N", 0.6689, 0.1643, 0.0156], ["N", 0.8347, 0.4979, 0.013], ["N", 0.0056, 0.8305, 0.0135], ["N", 0.0039, 0.3308, 0.0152], ["Ga", 0.168, 0.6671, 0.0572], ["Ga", 0.3335, 0.999, 0.0565], ["Ga", 0.1671, 0.1666, 0.0564], ["Ga", 0.3332, 0.4989, 0.0568], ["Ga", 0.5005, 0.833, 0.0563], ["Ga", 0.5005, 0.3327, 0.0569], ["Ga", 0.6672, 0.6662, 0.0557], ["Ga", 0.8329, 0.9985, 0.0557], ["Ga", 0.6665, 0.1667, 0.0573], ["Ga", 0.8329, 0.5001, 0.0561], ["Ga", 0.0007, 0.8326, 0.0561], ["Ga", 0.001, 0.3331, 0.0572], ["N", 0.0, 0.5, 0.0706], ["N", 0.1667, 0.8333, 0.0706], ["N", 0.0, 0.0, 0.0706], ["N", 0.1667, 0.3333, 0.0706], ["N", 0.3333, 0.6667, 0.0706], ["N", 0.3333, 0.1667, 0.0706], ["N", 0.5, 0.5, 0.0706], ["N", 0.6667, 0.8333, 0.0706], ["N", 0.5, 0.0, 0.0706], ["N", 0.6667, 0.3333, 0.0706], ["N", 0.8333, 0.6667, 0.0706], ["N", 0.8333, 0.1667, 0.0706], ["Ga", 0.0, 0.5, 0.1134], ["Ga", 0.1667, 0.8333, 0.1134], ["Ga", 0.0, 0.0, 0.1134], ["Ga", 0.1667, 0.3333, 0.1134], ["Ga", 0.3333, 0.6667, 0.1134], ["Ga", 0.3333, 0.1667, 0.1134], ["Ga", 0.5, 0.5, 0.1134], ["Ga", 0.6667, 0.8333, 0.1134], ["Ga", 0.5, 0.0, 0.1134], ["Ga", 0.6667, 0.3333, 0.1134], ["Ga", 0.8333, 0.6667, 0.1134], ["Ga", 0.8333, 0.1667, 0.1134], ["N", 0.1667, 0.6667, 0.1273], ["N", 0.3333, 1.0, 0.1273], ["N", 0.1667, 0.1667, 0.1273], ["N", 0.3333, 0.5, 0.1273], ["N", 0.5, 0.8333, 0.1273], ["N", 0.5, 0.3333, 0.1273], ["N", 0.6667, 0.6667, 0.1273], ["N", 0.8333, 1.0, 0.1273], ["N", 0.6667, 0.1667, 0.1273], ["N", 0.8333, 0.5, 0.1273], ["N", 0.0, 0.8333, 0.1273], ["N", 1.0, 0.3333, 0.1273], ["Ga", 0.1667, 0.6667, 0.17], ["Ga", 0.3333, 1.0, 0.17], ["Ga", 0.1667, 0.1667, 0.17], ["Ga", 0.3333, 0.5, 0.17], ["Ga", 0.5, 0.8333, 0.17], ["Ga", 0.5, 0.3333, 0.17], ["Ga", 0.6667, 0.6667, 0.17], ["Ga", 0.8333, 1.0, 0.17], ["Ga", 0.6667, 0.1667, 0.17], ["Ga", 0.8333, 0.5, 0.17], ["Ga", 0.0, 0.8333, 0.17], ["Ga", 1.0, 0.3333, 0.17], ["N", 0.0, 0.5, 0.184], ["N", 0.1667, 0.8333, 0.184], ["N", 0.0, 0.0, 0.184], ["N", 0.1667, 0.3333, 0.184], ["N", 0.3333, 0.6667, 0.184], ["N", 0.3333, 0.1667, 0.184], ["N", 0.5, 0.5, 0.184], ["N", 0.6667, 0.8333, 0.184], ["N", 0.5, 0.0, 0.184], ["N", 0.6667, 0.3333, 0.184], ["N", 0.8333, 0.6667, 0.184], ["N", 0.8333, 0.1667, 0.184], ["Ga", 0.0, 0.5, 0.2267], ["Ga", 0.1667, 0.8333, 0.2267], ["Ga", 0.0, 0.0, 0.2267], ["Ga", 0.1667, 0.3333, 0.2267], ["Ga", 0.3333, 0.6667, 0.2267], ["Ga", 0.3333, 0.1667, 0.2267], ["Ga", 0.5, 0.5, 0.2267], ["Ga", 0.6667, 0.8333, 0.2267], ["Ga", 0.5, 0.0, 0.2267], ["Ga", 0.6667, 0.3333, 0.2267], ["Ga", 0.8333, 0.6667, 0.2267], ["Ga", 0.8333, 0.1667, 0.2267], ["N", 0.1667, 0.6667, 0.2407], ["N", 0.3333, 1.0, 0.2407], ["N", 0.1667, 0.1667, 0.2407], ["N", 0.3333, 0.5, 0.2407], ["N", 0.5, 0.8333, 0.2407], ["N", 0.5, 0.3333, 0.2407], ["N", 0.6667, 0.6667, 0.2407], ["N", 0.8333, 1.0, 0.2407], ["N", 0.6667, 0.1667, 0.2407], ["N", 0.8333, 0.5, 0.2407], ["N", 0.0, 0.8333, 0.2407], ["N", 1.0, 0.3333, 0.2407], ["H", 0.3333, 1.0, 0.2629], ["H", 0.1667, 0.1667, 0.2629], ["H", 0.3333, 0.5, 0.2629], ["H", 0.5, 0.8333, 0.2629], ["H", 0.6667, 0.6667, 0.2629], ["H", 0.6667, 0.1667, 0.2629], ["H", 0.8333, 0.5, 0.2629], ["H", 0.0, 0.8333, 0.2629], ["H", 1.0, 0.3333, 0.2629], ["O", 0.6356, 0.2991, 0.8077], ["Ti", 0.2881, 0.1829, 0.7221], ["O", 0.9502, 0.1689, 0.9194], ["O", 0.8891, 0.0484, 0.8667], ["O", 0.6475, 0.0723, 0.9098], ["O", 0.1605, 0.0167, 0.6899], ["O", 0.2257, 0.039, 0.8576], ["Al", 0.1594, 0.1673, 0.6664], ["O", 0.9219, 0.1036, 0.8162], ["O", 0.2936, 0.5164, 0.7018], ["Ti", 0.4878, 0.6986, 0.9319], ["Al", 0.4773, 0.9253, 0.898], ["Al", 0.9615, 0.4417, 0.8892], ["O", 0.1886, 0.1361, 0.9099], ["O", 0.5477, 0.7466, 0.6934], ["O", 0.487, 0.5521, 0.6508], ["Al", 0.5657, 0.1259, 0.7939], ["O", 0.9813, 0.3619, 0.8575], ["O", 0.1232, 0.2959, 0.9595], ["O", 0.946, 0.5181, 0.8057], ["Ti", 0.5424, 0.8429, 0.7694], ["Al", 0.6676, 0.1733, 0.6689], ["Al", 0.1554, 0.6904, 0.6729], ["Al", 0.1202, 0.8906, 0.8338], ["O", 0.7852, 0.6278, 0.6511], ["O", 0.8089, 0.0406, 0.7064], ["O", 0.3521, 0.9924, 0.9087], ["Al", 0.1673, 0.3709, 0.7232], ["O", 0.9528, 0.8295, 0.8489], ["Al", 0.8493, 0.9095, 0.8315], ["O", 0.2037, 0.3379, 0.65], ["O", 0.1354, 0.9709, 0.8008], ["O", 0.46, 0.1107, 0.7628], ["O", 0.4944, 0.0561, 0.6541], ["O", 0.7829, 0.1261, 0.6521], ["O", 0.6901, 0.3442, 0.7517], ["Al", 0.2874, 0.4761, 0.8315], ["Al", 0.5243, 0.391, 0.8148], ["Al", 0.5432, 0.1799, 0.7288], ["O", 0.4868, 0.5635, 0.9087], ["Al", 0.0545, 0.46, 0.7797], ["Al", 0.3181, 0.5074, 0.6645], ["Al", 0.8556, 0.1249, 0.7826], ["O", 0.0492, 0.5159, 0.9634], ["O", 0.49, 0.2994, 0.7173], ["O", 0.1849, 0.2895, 0.8442], ["Ti", 0.7822, 0.4566, 0.786], ["Al", 0.004, 0.689, 0.7406], ["O", 0.5212, 0.0295, 0.96], ["Al", 0.0195, 0.9635, 0.7718], ["Al", 0.4907, 0.3156, 0.9474], ["O", 0.4018, 0.011, 0.8112], ["Al", 0.2019, 0.9997, 0.8962], ["O", 0.0412, 0.8314, 0.9052], ["O", 0.6412, 0.3085, 0.9596], ["O", 0.6576, 0.5747, 0.7018], ["O", 0.8448, 0.8499, 0.6911], ["O", 0.963, 0.8652, 0.7379], ["Al", 0.3082, 0.0726, 0.7857], ["Al", 0.0872, 0.1505, 0.9362], ["Al", 0.8286, 0.9301, 0.7301], ["O", 0.0014, 0.3485, 0.7111], ["O", 0.8118, 0.4646, 0.706], ["O", 0.4583, 0.8875, 0.8593], ["O", 0.68, 0.1925, 0.707], ["O", 0.4351, 0.7864, 0.8013], ["Al", 0.2056, 0.6539, 0.9407], ["O", 0.9891, 0.525, 0.7503], ["Al", 0.2973, 0.2155, 0.8441], ["O", 0.5919, 0.8349, 0.8965], ["O", 0.3314, 0.6274, 0.9607], ["O", 0.9977, 0.5562, 0.6538], ["Al", 0.7313, 0.6871, 0.7769], ["O", 0.4711, 0.447, 0.9622], ["Al", 0.8257, 0.9987, 0.6706], ["O", 0.1769, 0.7635, 0.8331], ["O", 0.3068, 0.1559, 0.6508], ["Al", 0.8277, 0.5119, 0.669], ["Al", 0.6495, 0.4659, 0.7299], ["Al", 0.059, 0.5658, 0.8361], ["O", 0.8419, 0.3401, 0.9167], ["O", 0.6207, 0.7932, 0.9583], ["O", 0.3782, 0.0417, 0.7089], ["O", 0.6738, 0.8119, 0.8379], ["O", 0.3504, 0.1447, 0.9601], ["O", 0.8674, 0.6948, 0.9587], ["Al", 0.3128, 0.8806, 0.7297], ["Al", 0.4005, 0.6967, 0.7142], ["O", 0.2686, 0.6277, 0.6508], ["Ti", 0.387, 0.4902, 0.7655], ["O", 0.4676, 0.3668, 0.853], ["O", 0.3624, 0.2252, 0.8078], ["O", 0.6662, 0.0448, 0.7846], ["O", 0.1726, 0.815, 0.7531], ["Al", 0.9385, 0.838, 0.9369], ["O", 0.1652, 0.2303, 0.702], ["O", 0.0291, 0.7188, 0.7], ["O", 0.0264, 0.9966, 0.9585], ["O", 0.6913, 0.8134, 0.7567], ["O", 0.1779, 0.4359, 0.7599], ["O", 0.3113, 0.3406, 0.7417], ["O", 0.2802, 0.7515, 0.7024], ["O", 0.7122, 0.3403, 0.6524], ["O", 0.3827, 0.6077, 0.8552], ["O", 0.8361, 0.8854, 0.9159], ["Al", 0.9181, 0.709, 0.878], ["O", 0.2074, 0.0818, 0.7545], ["O", 0.4202, 0.6584, 0.7511], ["O", 0.3617, 0.7669, 0.9182], ["O", 0.8952, 0.2938, 0.7727], ["O", 0.5241, 0.3291, 0.9102], ["O", 0.4742, 0.8929, 0.7388], ["O", 0.9785, 0.5878, 0.8689], ["O", 0.6907, 0.5443, 0.805], ["Al", 0.3542, 0.9901, 0.9476], ["Ti", 0.8619, 0.3519, 0.7276], ["Al", 0.3632, 0.851, 0.8268], ["O", 0.7138, 0.8514, 0.6479], ["Al", 0.5315, 0.7684, 0.8596], ["Al", 0.9956, 0.2126, 0.8481], ["Ti", 0.9908, 0.3495, 0.9413], ["O", 0.1587, 0.5067, 0.8145], ["O", 0.2099, 0.8513, 0.6524], ["Al", 0.0052, 0.8646, 0.7], ["Ti", 0.7942, 0.0057, 0.9018], ["O", 0.107, 0.506, 0.9136], ["O", 0.9936, 0.0594, 0.6505], ["O", 0.7429, 0.595, 0.8846], ["Ti", 0.5591, 0.4742, 0.8884], ["O", 0.8687, 0.8418, 0.7956], ["O", 0.4077, 0.4741, 0.8053], ["O", 0.8272, 0.6172, 0.7577], ["O", 0.8282, 0.2185, 0.9636], ["Al", 0.3212, 0.0194, 0.6701], ["O", 0.569, 0.5274, 0.7578], ["Al", 0.6887, 0.1954, 0.9392], ["O", 0.9341, 0.0586, 0.759], ["O", 0.2158, 0.8206, 0.9594], ["Ti", 0.6548, 0.6893, 0.676]]}, "structure_after_r2scan": {"lattice_angstrom": [[9.567, 5.524, 0.0], [-9.567, 5.524, 0.0], [0.0, 0.0, 45.824]], "sites_fractional": [["Ga", 0.9998, 0.5088, 0.6139], ["Ga", 0.1684, 0.8393, 0.6122], ["Ga", 0.9943, 0.0066, 0.6114], ["Ga", 0.1666, 0.3361, 0.6108], ["Ga", 0.3255, 0.6687, 0.6123], ["Ga", 0.3326, 0.1726, 0.6108], ["Ga", 0.4996, 0.5095, 0.6122], ["Ga", 0.6664, 0.8382, 0.6105], ["Ga", 0.4973, 0.0081, 0.6138], ["Ga", 0.6702, 0.3388, 0.6126], ["Ga", 0.8273, 0.6678, 0.6124], ["Ga", 0.8281, 0.166, 0.6128], ["N", 0.1627, 0.6718, 0.5977], ["N", 0.3329, 0.0054, 0.5979], ["N", 0.1648, 0.1692, 0.5971], ["N", 0.3313, 0.5052, 0.5974], ["N", 0.4951, 0.8382, 0.6002], ["N", 0.5023, 0.3408, 0.5998], ["N", 0.6649, 0.6707, 0.597], ["N", 0.8315, 0.0059, 0.5964], ["N", 0.6639, 0.1698, 0.5983], ["N", 0.834, 0.5042, 0.5979], ["N", 0.9983, 0.8381, 0.6003], ["N", 0.997, 0.3378, 0.6006], ["Ga", 0.1658, 0.6669, 0.5556], ["Ga", 0.3337, 0.0004, 0.5556], ["Ga", 0.1663, 0.1668, 0.5551], ["Ga", 0.3335, 0.5009, 0.5554], ["Ga", 0.499, 0.8342, 0.5564], ["Ga", 0.5011, 0.3349, 0.5562], ["Ga", 0.6665, 0.6668, 0.5552], ["Ga", 0.8334, 0.0011, 0.5549], ["Ga", 0.6662, 0.1668, 0.5559], ["Ga", 0.8337, 0.5005, 0.5558], ["Ga", 0.9997, 0.8338, 0.5564], ["Ga", 0.9991, 0.334, 0.5565], ["N", 0.0, 0.5, 0.5416], ["N", 0.1667, 0.8333, 0.5416], ["N", 0.0, 0.0, 0.5416], ["N", 0.1667, 0.3333, 0.5416], ["N", 0.3333, 0.6667, 0.5416], ["N", 0.3333, 0.1667, 0.5416], ["N", 0.5, 0.5, 0.5416], ["N", 0.6667, 0.8333, 0.5416], ["N", 0.5, 0.0, 0.5416], ["N", 0.6667, 0.3333, 0.5416], ["N", 0.8333, 0.6667, 0.5416], ["N", 0.8333, 0.1667, 0.5416], ["Ga", 0.0, 0.5, 0.4989], ["Ga", 0.1667, 0.8333, 0.4989], ["Ga", 0.0, 0.0, 0.4989], ["Ga", 0.1667, 0.3333, 0.4989], ["Ga", 0.3333, 0.6667, 0.4989], ["Ga", 0.3333, 0.1667, 0.4989], ["Ga", 0.5, 0.5, 0.4989], ["Ga", 0.6667, 0.8333, 0.4989], ["Ga", 0.5, 0.0, 0.4989], ["Ga", 0.6667, 0.3333, 0.4989], ["Ga", 0.8333, 0.6667, 0.4989], ["Ga", 0.8333, 0.1667, 0.4989], ["N", 0.1667, 0.6667, 0.485], ["N", 0.3333, 1.0, 0.485], ["N", 0.1667, 0.1667, 0.485], ["N", 0.3333, 0.5, 0.485], ["N", 0.5, 0.8333, 0.485], ["N", 0.5, 0.3333, 0.485], ["N", 0.6667, 0.6667, 0.485], ["N", 0.8333, 1.0, 0.485], ["N", 0.6667, 0.1667, 0.485], ["N", 0.8333, 0.5, 0.485], ["N", 0.0, 0.8333, 0.485], ["N", 1.0, 0.3333, 0.485], ["Ga", 0.1667, 0.6667, 0.4423], ["Ga", 0.3333, 1.0, 0.4423], ["Ga", 0.1667, 0.1667, 0.4423], ["Ga", 0.3333, 0.5, 0.4423], ["Ga", 0.5, 0.8333, 0.4423], ["Ga", 0.5, 0.3333, 0.4423], ["Ga", 0.6667, 0.6667, 0.4423], ["Ga", 0.8333, 1.0, 0.4423], ["Ga", 0.6667, 0.1667, 0.4423], ["Ga", 0.8333, 0.5, 0.4423], ["Ga", 0.0, 0.8333, 0.4423], ["Ga", 1.0, 0.3333, 0.4423], ["N", 0.0, 0.5, 0.4283], ["N", 0.1667, 0.8333, 0.4283], ["N", 0.0, 0.0, 0.4283], ["N", 0.1667, 0.3333, 0.4283], ["N", 0.3333, 0.6667, 0.4283], ["N", 0.3333, 0.1667, 0.4283], ["N", 0.5, 0.5, 0.4283], ["N", 0.6667, 0.8333, 0.4283], ["N", 0.5, 0.0, 0.4283], ["N", 0.6667, 0.3333, 0.4283], ["N", 0.8333, 0.6667, 0.4283], ["N", 0.8333, 0.1667, 0.4283], ["Ga", 0.0, 0.5, 0.3856], ["Ga", 0.1667, 0.8333, 0.3856], ["Ga", 0.0, 0.0, 0.3856], ["Ga", 0.1667, 0.3333, 0.3856], ["Ga", 0.3333, 0.6667, 0.3856], ["Ga", 0.3333, 0.1667, 0.3856], ["Ga", 0.5, 0.5, 0.3856], ["Ga", 0.6667, 0.8333, 0.3856], ["Ga", 0.5, 0.0, 0.3856], ["Ga", 0.6667, 0.3333, 0.3856], ["Ga", 0.8333, 0.6667, 0.3856], ["Ga", 0.8333, 0.1667, 0.3856], ["N", 0.1667, 0.6667, 0.3716], ["N", 0.3333, 1.0, 0.3716], ["N", 0.1667, 0.1667, 0.3716], ["N", 0.3333, 0.5, 0.3716], ["N", 0.5, 0.8333, 0.3716], ["N", 0.5, 0.3333, 0.3716], ["N", 0.6667, 0.6667, 0.3716], ["N", 0.8333, 1.0, 0.3716], ["N", 0.6667, 0.1667, 0.3716], ["N", 0.8333, 0.5, 0.3716], ["N", 0.0, 0.8333, 0.3716], ["N", 1.0, 0.3333, 0.3716], ["H", 0.3333, 1.0, 0.3494], ["H", 0.1667, 0.1667, 0.3494], ["H", 0.3333, 0.5, 0.3494], ["H", 0.5, 0.8333, 0.3494], ["H", 0.6667, 0.6667, 0.3494], ["H", 0.6667, 0.1667, 0.3494], ["H", 0.8333, 0.5, 0.3494], ["H", 0.0, 0.8333, 0.3494], ["H", 1.0, 0.3333, 0.3494], ["Ga", 0.0048, 0.4994, 0.0026], ["Ga", 0.1703, 0.8255, 1.0], ["Ga", 0.0042, 0.9956, 0.9995], ["Ga", 0.1689, 0.3308, 0.9995], ["Ga", 0.3364, 0.6598, 0.0006], ["Ga", 0.3362, 0.1619, 0.0012], ["Ga", 0.4996, 0.4922, 0.0002], ["Ga", 0.6625, 0.8244, 0.9978], ["Ga", 0.507, 0.0001, 0.0005], ["Ga", 0.668, 0.3282, 0.0001], ["Ga", 0.8366, 0.6656, 0.9974], ["Ga", 0.835, 0.1676, 0.0019], ["N", 0.1724, 0.6647, 0.0153], ["N", 0.3352, 0.9943, 0.014], ["N", 0.1689, 0.1638, 0.0133], ["N", 0.3335, 0.4936, 0.0146], ["N", 0.5014, 0.8305, 0.0136], ["N", 0.5024, 0.3267, 0.0152], ["N", 0.6685, 0.6626, 0.013], ["N", 0.8335, 0.9951, 0.0115], ["N", 0.6687, 0.1645, 0.0155], ["N", 0.8345, 0.498, 0.0129], ["N", 0.0053, 0.8308, 0.0135], ["N", 0.0038, 0.3309, 0.0151], ["Ga", 0.168, 0.6672, 0.0572], ["Ga", 0.3335, 0.999, 0.0565], ["Ga", 0.1671, 0.1668, 0.0563], ["Ga", 0.3331, 0.4989, 0.0567], ["Ga", 0.5003, 0.8331, 0.0563], ["Ga", 0.5005, 0.3327, 0.0569], ["Ga", 0.6671, 0.6662, 0.0557], ["Ga", 0.8328, 0.9986, 0.0557], ["Ga", 0.6664, 0.1667, 0.0573], ["Ga", 0.8328, 0.5001, 0.0561], ["Ga", 0.0007, 0.8326, 0.0561], ["Ga", 0.001, 0.3332, 0.0571], ["N", 0.0, 0.5, 0.0706], ["N", 0.1667, 0.8333, 0.0706], ["N", 0.0, 0.0, 0.0706], ["N", 0.1667, 0.3333, 0.0706], ["N", 0.3333, 0.6667, 0.0706], ["N", 0.3333, 0.1667, 0.0706], ["N", 0.5, 0.5, 0.0706], ["N", 0.6667, 0.8333, 0.0706], ["N", 0.5, 0.0, 0.0706], ["N", 0.6667, 0.3333, 0.0706], ["N", 0.8333, 0.6667, 0.0706], ["N", 0.8333, 0.1667, 0.0706], ["Ga", 0.0, 0.5, 0.1134], ["Ga", 0.1667, 0.8333, 0.1134], ["Ga", 0.0, 0.0, 0.1134], ["Ga", 0.1667, 0.3333, 0.1134], ["Ga", 0.3333, 0.6667, 0.1134], ["Ga", 0.3333, 0.1667, 0.1134], ["Ga", 0.5, 0.5, 0.1134], ["Ga", 0.6667, 0.8333, 0.1134], ["Ga", 0.5, 0.0, 0.1134], ["Ga", 0.6667, 0.3333, 0.1134], ["Ga", 0.8333, 0.6667, 0.1134], ["Ga", 0.8333, 0.1667, 0.1134], ["N", 0.1667, 0.6667, 0.1273], ["N", 0.3333, 1.0, 0.1273], ["N", 0.1667, 0.1667, 0.1273], ["N", 0.3333, 0.5, 0.1273], ["N", 0.5, 0.8333, 0.1273], ["N", 0.5, 0.3333, 0.1273], ["N", 0.6667, 0.6667, 0.1273], ["N", 0.8333, 1.0, 0.1273], ["N", 0.6667, 0.1667, 0.1273], ["N", 0.8333, 0.5, 0.1273], ["N", 0.0, 0.8333, 0.1273], ["N", 1.0, 0.3333, 0.1273], ["Ga", 0.1667, 0.6667, 0.17], ["Ga", 0.3333, 1.0, 0.17], ["Ga", 0.1667, 0.1667, 0.17], ["Ga", 0.3333, 0.5, 0.17], ["Ga", 0.5, 0.8333, 0.17], ["Ga", 0.5, 0.3333, 0.17], ["Ga", 0.6667, 0.6667, 0.17], ["Ga", 0.8333, 1.0, 0.17], ["Ga", 0.6667, 0.1667, 0.17], ["Ga", 0.8333, 0.5, 0.17], ["Ga", 0.0, 0.8333, 0.17], ["Ga", 1.0, 0.3333, 0.17], ["N", 0.0, 0.5, 0.184], ["N", 0.1667, 0.8333, 0.184], ["N", 0.0, 0.0, 0.184], ["N", 0.1667, 0.3333, 0.184], ["N", 0.3333, 0.6667, 0.184], ["N", 0.3333, 0.1667, 0.184], ["N", 0.5, 0.5, 0.184], ["N", 0.6667, 0.8333, 0.184], ["N", 0.5, 0.0, 0.184], ["N", 0.6667, 0.3333, 0.184], ["N", 0.8333, 0.6667, 0.184], ["N", 0.8333, 0.1667, 0.184], ["Ga", 0.0, 0.5, 0.2267], ["Ga", 0.1667, 0.8333, 0.2267], ["Ga", 0.0, 0.0, 0.2267], ["Ga", 0.1667, 0.3333, 0.2267], ["Ga", 0.3333, 0.6667, 0.2267], ["Ga", 0.3333, 0.1667, 0.2267], ["Ga", 0.5, 0.5, 0.2267], ["Ga", 0.6667, 0.8333, 0.2267], ["Ga", 0.5, 0.0, 0.2267], ["Ga", 0.6667, 0.3333, 0.2267], ["Ga", 0.8333, 0.6667, 0.2267], ["Ga", 0.8333, 0.1667, 0.2267], ["N", 0.1667, 0.6667, 0.2407], ["N", 0.3333, 1.0, 0.2407], ["N", 0.1667, 0.1667, 0.2407], ["N", 0.3333, 0.5, 0.2407], ["N", 0.5, 0.8333, 0.2407], ["N", 0.5, 0.3333, 0.2407], ["N", 0.6667, 0.6667, 0.2407], ["N", 0.8333, 1.0, 0.2407], ["N", 0.6667, 0.1667, 0.2407], ["N", 0.8333, 0.5, 0.2407], ["N", 0.0, 0.8333, 0.2407], ["N", 1.0, 0.3333, 0.2407], ["H", 0.3333, 1.0, 0.2629], ["H", 0.1667, 0.1667, 0.2629], ["H", 0.3333, 0.5, 0.2629], ["H", 0.5, 0.8333, 0.2629], ["H", 0.6667, 0.6667, 0.2629], ["H", 0.6667, 0.1667, 0.2629], ["H", 0.8333, 0.5, 0.2629], ["H", 0.0, 0.8333, 0.2629], ["H", 1.0, 0.3333, 0.2629], ["O", 0.6332, 0.2967, 0.8077], ["Ti", 0.2868, 0.1793, 0.7224], ["O", 0.9485, 0.1692, 0.9192], ["O", 0.8886, 0.0475, 0.8668], ["O", 0.6454, 0.071, 0.9098], ["O", 0.1587, 0.0127, 0.6899], ["O", 0.2235, 0.0385, 0.8575], ["Al", 0.1582, 0.1635, 0.6666], ["O", 0.9202, 0.1008, 0.8162], ["O", 0.2933, 0.511, 0.7023], ["Ti", 0.4869, 0.6997, 0.9318], ["Al", 0.4751, 0.9245, 0.8979], ["Al", 0.9587, 0.4404, 0.889], ["O", 0.1872, 0.1354, 0.9102], ["O", 0.5464, 0.7406, 0.6945], ["O", 0.4867, 0.5485, 0.6513], ["Al", 0.5644, 0.1237, 0.7936], ["O", 0.9795, 0.3594, 0.8577], ["O", 0.1207, 0.2949, 0.9595], ["O", 0.944, 0.5162, 0.8054], ["Ti", 0.5398, 0.8399, 0.7694], ["Al", 0.6676, 0.1724, 0.6689], ["Al", 0.1553, 0.6871, 0.6727], ["Al", 0.1181, 0.8894, 0.834], ["O", 0.788, 0.6282, 0.6511], ["O", 0.8081, 0.0383, 0.7066], ["O", 0.3508, 0.9927, 0.9086], ["Al", 0.1658, 0.3657, 0.7236], ["O", 0.9506, 0.8281, 0.8489], ["Al", 0.8472, 0.9066, 0.8313], ["O", 0.2037, 0.3349, 0.6503], ["O", 0.1335, 0.97, 0.801], ["O", 0.4582, 0.11, 0.7628], ["O", 0.4942, 0.055, 0.6542], ["O", 0.784, 0.1262, 0.6523], ["O", 0.6886, 0.3404, 0.7517], ["Al", 0.2857, 0.4759, 0.8316], ["Al", 0.5223, 0.39, 0.8149], ["Al", 0.5409, 0.1756, 0.7286], ["O", 0.4843, 0.5608, 0.9094], ["Al", 0.0532, 0.4577, 0.7796], ["Al", 0.318, 0.504, 0.6649], ["Al", 0.854, 0.1219, 0.7825], ["O", 0.0494, 0.5156, 0.9635], ["O", 0.4885, 0.296, 0.7172], ["O", 0.1835, 0.2892, 0.8442], ["Ti", 0.7784, 0.4519, 0.7861], ["Al", 0.0003, 0.6833, 0.7401], ["O", 0.5199, 0.0285, 0.96], ["Al", 0.0172, 0.9591, 0.7718], ["Al", 0.4889, 0.3144, 0.9472], ["O", 0.4007, 0.0107, 0.8112], ["Al", 0.2005, 0.9999, 0.8961], ["O", 0.0396, 0.831, 0.9052], ["O", 0.6391, 0.3071, 0.9596], ["O", 0.6592, 0.5706, 0.7015], ["O", 0.8431, 0.8472, 0.691], ["O", 0.96, 0.8612, 0.7378], ["Al", 0.3065, 0.0721, 0.7858], ["Al", 0.0843, 0.1497, 0.9361], ["Al", 0.8269, 0.927, 0.7301], ["O", 0.0005, 0.3431, 0.7114], ["O", 0.812, 0.4609, 0.7061], ["O", 0.4555, 0.8851, 0.8593], ["O", 0.6777, 0.1884, 0.7071], ["O", 0.4348, 0.7856, 0.8017], ["Al", 0.204, 0.654, 0.9407], ["O", 0.9882, 0.5211, 0.75], ["Al", 0.2958, 0.215, 0.844], ["O", 0.5895, 0.8332, 0.8964], ["O", 0.3307, 0.6287, 0.9607], ["O", 0.9975, 0.5529, 0.654], ["Al", 0.7297, 0.6841, 0.7766], ["O", 0.4689, 0.4439, 0.9626], ["Al", 0.8243, 0.9965, 0.6708], ["O", 0.175, 0.7627, 0.8332], ["O", 0.3052, 0.1522, 0.6508], ["Al", 0.8282, 0.5114, 0.6694], ["Al", 0.6486, 0.4628, 0.7299], ["Al", 0.0571, 0.5654, 0.8358], ["O", 0.84, 0.3398, 0.9167], ["O", 0.619, 0.7925, 0.9585], ["O", 0.3762, 0.0367, 0.7089], ["O", 0.6722, 0.8097, 0.8381], ["O", 0.35, 0.1433, 0.9602], ["O", 0.8662, 0.6943, 0.9587], ["Al", 0.3085, 0.8752, 0.7297], ["Al", 0.3978, 0.6914, 0.7147], ["O", 0.2692, 0.6249, 0.6512], ["Ti", 0.3844, 0.4864, 0.7658], ["O", 0.4657, 0.3652, 0.853], ["O", 0.36, 0.2251, 0.8076], ["O", 0.6649, 0.0427, 0.7844], ["O", 0.1685, 0.8082, 0.753], ["Al", 0.937, 0.8372, 0.9368], ["O", 0.1653, 0.2272, 0.7022], ["O", 0.0267, 0.7154, 0.6997], ["O", 0.0238, 0.996, 0.9585], ["O", 0.6886, 0.809, 0.7564], ["O", 0.1761, 0.4318, 0.76], ["O", 0.309, 0.3338, 0.7426], ["O", 0.2766, 0.7446, 0.7027], ["O", 0.7119, 0.3397, 0.6526], ["O", 0.3815, 0.6047, 0.8558], ["O", 0.8348, 0.8858, 0.9162], ["Al", 0.9154, 0.7076, 0.878], ["O", 0.2039, 0.0752, 0.7543], ["O", 0.4161, 0.6547, 0.7517], ["O", 0.3594, 0.7667, 0.9181], ["O", 0.894, 0.2911, 0.7728], ["O", 0.5236, 0.3279, 0.9101], ["O", 0.4707, 0.8898, 0.739], ["O", 0.9747, 0.5857, 0.8687], ["O", 0.6886, 0.5418, 0.8048], ["Al", 0.3531, 0.9891, 0.9475], ["Ti", 0.8612, 0.3478, 0.7276], ["Al", 0.3614, 0.8505, 0.8266], ["O", 0.7075, 0.8498, 0.6486], ["Al", 0.5294, 0.7663, 0.8595], ["Al", 0.9943, 0.211, 0.8479], ["Ti", 0.9894, 0.3494, 0.9412], ["O", 0.1573, 0.5064, 0.8146], ["O", 0.2106, 0.8485, 0.6525], ["Al", 0.0032, 0.8612, 0.6999], ["Ti", 0.7918, 0.0044, 0.9015], ["O", 0.1033, 0.5059, 0.9137], ["O", 0.9922, 0.0558, 0.6506], ["O", 0.7404, 0.5963, 0.8852], ["Ti", 0.5567, 0.4735, 0.8886], ["O", 0.8665, 0.8377, 0.7955], ["O", 0.4075, 0.4754, 0.8056], ["O", 0.8238, 0.6124, 0.7572], ["O", 0.827, 0.2188, 0.9636], ["Al", 0.3205, 0.0166, 0.6702], ["O", 0.5663, 0.5238, 0.7576], ["Al", 0.6873, 0.1949, 0.9391], ["O", 0.9326, 0.0552, 0.7591], ["O", 0.2152, 0.8202, 0.9595], ["Ti", 0.6537, 0.6864, 0.6762]]}, "definitions": "The barrier for holes is the channel's valence edge less the insulator's, and that for electrons is the insulator's conduction edge less the channel's. By our own rule, the glass's valence edge passes over one filled level for every 20 anions, which in oxides usually puts it 0.2 to 0.7 eV under the highest, and with nitrogen can put it further. Its conduction edge passes over up to as many empty levels that are spread over fewer than ten atoms.", "run_times": ["r²SCAN and HSE06 on the channel's crystal (4 atoms): 11 s on 16 vCPUs (Intel Xeon).", "melt, quench and vibrations of the glass with PET-MAD, 6 runs (117 atoms): 1,139 to 1,204 s each on 4 vCPUs (Intel Xeon).", "r²SCAN relaxation of the glass in the DFT code, 6 runs (117 atoms): 172 to 680 s each on 16 vCPUs (AMD EPYC, Intel Xeon).", "levels of the glass in the DFT code, once with HSE06 and twice with dielectric-dependent PBE0, 6 runs (117 atoms): 210 to 465 s each on 16 vCPUs (AMD EPYC).", "melt and quench of the insulator on the channel with PET-MAD, 10 runs (307 atoms): 902 to 2,682 s each on 16 vCPUs (AMD EPYC, Intel Xeon).", "r²SCAN relaxation of the stack in the DFT code, 10 runs (397 atoms): 417 to 800 s each on 16 vCPUs (AMD EPYC, Intel Xeon)."]}